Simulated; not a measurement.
{"formula": "CrMoF6", "space_group": "R-3", "property": "lattice thermal conductivity", "of": {"temperature_K": 300}, "method": {"name": "the phonons' Boltzmann equation with three-phonon, four-phonon and isotope scattering but none by spins, and wave-like tunnelling between branches, on forces from r²SCAN+U", "program": "The DFT code, phono3py 4.13 and FourPhonon 1.3, with our own scripts for the force constants", "known_error": "In our test of r²SCAN near 300 K on 44 crystals that are bonded in three dimensions, it lay typically 13% above single crystals' measured values and 50% above polycrystals', and one in ten was off by a factor of 2. None of those was a metal or a magnet, or held hydrogen."}, "notes": ["Cr and Mo are ordered here on sites with like surroundings, over which a real sample may mix them at random. The conductivity is the ordered model's. Scattering by disorder is left out, so the disordered alloy's may be several times lower, above all where it mixes unlike masses.", "The conductivity is a mean over directions, for the perfect lattice as it is at 0 K, whether or not that survives to this temperature.", "The force constants were fitted to the forces in 170 randomly displaced supercells, with Born charges found by perturbation theory with PBEsol+U, on the crystal as relaxed in that, with a U of 2.8 eV on Cr and 4.38 eV on Mo.", "The forces are those of the ferrimagnetic state that was calculated, at 0 K. Heat that the spins carry is left out, and so is their scattering of phonons. That scattering would lower the lattice's part, above all where the spins are disordered. In our test at 300 K, MnF₂, MnO and MnTe, and NiO and Fe₂O₃ with a U, came out at 0.7 to 1.4 times their measured conductivities, but Cr₂O₃ at 3.4 times.", "The strongest bonds set the cubic forces' share, which says little of a loosely held atom.", "The carriers' medians are weighted by the heat that each mode carries, and that of the free path needn't be the product of the other two. These medians follow whichever modes still carry the heat, so more scattering can raise them.", "Branches are counted from the lowest at each wavevector.", "The phonons' mesh has 1,089 wavevectors, and a listed mode's share of the heat is that of all its equivalent wavevectors together. The modes nearest Γ also stand for the longer waves that the mesh misses, so their shares, and those of the lowest frequencies, depend on the mesh.", "Tunnelling between branches is in the conductivity, and is left out of the shares of the heat and of the medians.", "The heat capacity and the diffusivity too are the vibrations' alone.", "Wavevectors q are in the reciprocal axes of the conventional cell.", "The remaining notes are on the crystal's structure and ground state.", "The gap in r²SCAN+U may be too narrow, but a U on Mo or W can also open a gap in a crystal that is really a metal.", "r²SCAN+U can choose the wrong magnetic order, or give one to a crystal that really has none."], "values": {"conductivity_W_per_m_K": 11, "conductivity_by_axis_W_per_m_K": {"a": 9.7, "b": 9.7, "c": 14}, "isotopically_pure_conductivity_W_per_m_K": 11, "conductivity_in_100_nm_grains_W_per_m_K": 7.8, "conductivity_by_axis_within_one_100_nm_grain_W_per_m_K": {"a": 6.8, "b": 6.8, "c": 9.7}, "frequency_below_which_heat_is_carried_in_100_nm_grains_cm-1": {"50%": 81, "90%": 225}, "percent_of_heat_by_the_lowest_three_branches_in_100_nm_grains": 78, "lattice_thermal_diffusivity_mm2_per_s": 4.3, "isochoric_heat_capacity_MJ_per_m3_K": 2.61, "heat_carriers": {"median_free_path_nm": 34, "median_speed_km_per_s": 3.5, "median_lifetime_ps": 9.6, "percent_of_heat_capacity_that_carries_half_the_heat": 2.1}, "frequency_below_which_heat_is_carried_cm-1": {"50%": 66, "90%": 180}, "percent_of_heat_by_frequency_cm-1": {"0 to 50": 35, "50 to 100": 43, "100 to 150": 9, "150 to 200": 5, "200 to 250": 2, "250 to 300": 1, "over 300": 5}, "percent_of_heat_by_branch": {"1": 38, "2": 32, "3": 15, "4": 1, "5": 1, "6": 2, "7 to 24": 11}, "modes_that_carry_the_most_heat": [{"branch": 1, "at": "q = (1/11, 0, 0)", "equivalent_wavevectors": 6, "frequency_cm-1": 17, "speed_km_per_s": 4.0, "lifetime_ps": 74, "percent_of_heat": 4.1}, {"branch": 2, "at": "q = (1/11, 0, 0)", "equivalent_wavevectors": 6, "frequency_cm-1": 21, "speed_km_per_s": 4.5, "lifetime_ps": 57, "percent_of_heat": 3.9}, {"branch": 2, "at": "q = (0, 1/11, 1/3)", "equivalent_wavevectors": 6, "frequency_cm-1": 27, "speed_km_per_s": 3.9, "lifetime_ps": 51, "percent_of_heat": 2.7}, {"branch": 3, "at": "q = (1/11, 0, 0)", "equivalent_wavevectors": 6, "frequency_cm-1": 31, "speed_km_per_s": 5.3, "lifetime_ps": 26, "percent_of_heat": 2.5}, {"branch": 1, "at": "q = (0, 1/11, 1/3)", "equivalent_wavevectors": 6, "frequency_cm-1": 23, "speed_km_per_s": 2.9, "lifetime_ps": 58, "percent_of_heat": 1.6}, {"branch": 2, "at": "q = (2/11, −1/11, 1/3)", "equivalent_wavevectors": 6, "frequency_cm-1": 43, "speed_km_per_s": 4.7, "lifetime_ps": 20, "percent_of_heat": 1.1}, {"branch": 2, "at": "q = (1/11, 1/11, 1/3)", "equivalent_wavevectors": 6, "frequency_cm-1": 35, "speed_km_per_s": 4.0, "lifetime_ps": 25, "percent_of_heat": 1.1}, {"branch": 3, "at": "q = (1/11, 0, 1/3)", "equivalent_wavevectors": 6, "frequency_cm-1": 49, "speed_km_per_s": 5.0, "lifetime_ps": 12, "percent_of_heat": 1.0}], "heat_capacity_weighted_anharmonic_linewidth_percent_of_frequency": 1.7, "cubic_forces_at_classical_thermal_displacements_percent_of_harmonic": 18, "four_phonon_percent_of_heat_carrying_phonons_scattering": 9, "tunnelling_percent_of_conductivity": 3}, "structure": {"cell": {"a": 5.067, "c": 13.883}, "sites": [["Cr", "3a", 0, 0, 0], ["Mo", "3b", 0, 0, 0.5], ["F", "18f", 0.0156, 0.3725, 0.7467]], "relaxed_in": "r²SCAN+U (U = 1 eV on Cr and 2.7 eV on Mo)", "starting_structure": "a calculated one from the Materials Project"}, "ground_state": {"method": "r²SCAN+U", "program": "dft", "energy_above_hull_meV_per_atom": 0, "magnetic_order": "ferrimagnetic"}, "notes_on_the_results": {"notes": ["The conductivity would be 10% higher without four-phonon scattering, and 2% lower in the relaxation-time approximation.", "Our own correction for the longest sound waves, which phono3py's mesh samples poorly, gives 9% of the conductivity.", "The grains' walls are taken to scatter every phonon. The conductivity in grains includes 0.32 W/(m K) of tunnelling, which was calculated again with the walls' scattering added to the modes' widths. The values by axis within one grain include tunnelling.", "By the fitted force constants, the lowest optical mode at Γ is 140 cm⁻¹, with 100% of its kinetic energy on F; and the lowest mode of the waves that double the cell, at q = (0, 1/2, 1), is 83 cm⁻¹, with 43% of its kinetic energy on Mo, 36% on F and 21% on Cr. A mode can be low because its atoms are heavy, so these shares needn't show which atom is held most loosely.", "A separate calculation of its harmonic spectrum, by frozen waves, found no imaginary mode at its own wavevectors."]}, "run_times": {"this_property": ["Drawing of randomly displaced supercells: 1 s on 4 vCPUs (Intel Xeon).", "r²SCAN+U single point, 114 runs (spin-polarised): from 7 s (32 atoms, 12 k-points) to 20 s (40 atoms, 12 k-points) on 16 vCPUs (AMD EPYC), summing to 26 min.", "r²SCAN+U single point, 60 runs (spin-polarised): from 16 s (24 atoms, 9 k-points) to 34 s (40 atoms, 6 k-points) on 4 vCPUs (AMD EPYC), summing to 22 min.", "PBEsol+U single point, 2 runs (8 atoms, spin-polarised): 7 s (98 k-points) and 14 s (432 k-points) on 4 vCPUs (AMD EPYC).", "PBEsol+U relaxation (8 atoms, 98 k-points, spin-polarised, 6 steps): 13 s on 4 vCPUs (AMD EPYC).", "PBEsol+U single point with band energies, 2 runs (8 atoms, 432 k-points, spin-polarised): 15 s (bands at 22 k-points) and 21 s (bands at 92 k-points) on 4 vCPUs (AMD EPYC).", "PBEsol+U DFPT permittivity and Born charges with their ground state (8 atoms, 98 k-points, further k-points of its own for the field's response, spin-polarised): 10 s on 16 vCPUs (AMD EPYC).", "phono3py and FourPhonon, phonon Boltzmann transport with three-phonon scattering and randomly sampled four-phonon processes, after a fit of force constants to given forces (8 atoms, 1,089 three-phonon q-points): 3.9 min on 16 vCPUs (AMD EPYC).", "Together these used 9.5 vCPU-hours."]}}